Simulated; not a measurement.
{"formula": "K2MnV2O7", "space_group": "P-42_1m", "property": "infrared spectrum", "method": {"name": "r²SCAN+U (U = 1.7 eV on Mn and 1 eV on V), from the harmonic vibrations at Γ and the Born charges, with those charges from Berry phases, and with the electronic permittivity in HSE06", "program": "dft", "known_error": "In our tests of r²SCAN on 200 measured infrared and Raman lines of 41 crystals, half of the frequencies were within 1.6% and nine in ten within 7%, soft ones worst, but no intensity was compared with a measurement; none of those tests was on a magnet."}, "notes": ["In our tests HSE06's electronic permittivity was 5% below the measured one in MnO, and 7 to 25% below PBEsol+U's in four oxides.", "By symmetry, the optical modes are 10A1 + 7B1, seen in Raman spectra alone; 10B2 + 18E, seen in both Raman and infrared spectra; and 6A2, seen in neither.", "Only a few kinds of bond are examined in naming a mode's motion, so it may also stretch others.", "The lines are at their harmonic, transverse frequencies. Stability away from Γ wasn't calculated. Intensities are areas, averaged over directions and for a mole of the formula as it's written. A relative one has the largest as 100, and is null where symmetry forbids the line. Brackets give the direction of the field that is absorbed. Only the main shares of the kinetic energy are given.", "The remaining notes are on the crystal's structure and ground state.", "In our tests on oxides of divalent Mn or Ni, the gap in r²SCAN with a U was mostly too narrow, by up to 1.8 eV.", "r²SCAN+U can choose the wrong magnetic order, or give one to a crystal that really has none."], "values": {"infrared_active_lines": 28, "strongest_line_cm-1": 768, "its_intensity_km_per_mol": 2950, "total_intensity_km_per_mol": 7293, "highest_polar_longitudinal_frequency_cm-1": 981, "lines": [{"frequency_cm-1": 54, "symmetry": "E (⊥ c)", "relative_intensity": 0, "raman_active": true, "kinetic_energy": "O 52%, K 17%, V 17%"}, {"frequency_cm-1": 59, "symmetry": "B1", "relative_intensity": null, "raman_active": true, "kinetic_energy": "K 73%, Mn 20%"}, {"frequency_cm-1": 71, "symmetry": "A2", "relative_intensity": null, "raman_active": false, "kinetic_energy": "K 58%, O 35%"}, {"frequency_cm-1": 87, "symmetry": "B1", "relative_intensity": null, "raman_active": true, "kinetic_energy": "O 73%, V 27%", "motion": "turns V₂O₇ groups"}, {"frequency_cm-1": 88, "symmetry": "E (⊥ c)", "relative_intensity": 2, "raman_active": true, "kinetic_energy": "K 57%, O 24%"}, {"frequency_cm-1": 95, "symmetry": "E (⊥ c)", "relative_intensity": 0, "raman_active": true, "kinetic_energy": "K 48%, V 24%, O 22%"}, {"frequency_cm-1": 97, "symmetry": "A1", "relative_intensity": null, "raman_active": true, "kinetic_energy": "K 74%, O 17%"}, {"frequency_cm-1": 98, "symmetry": "B1", "relative_intensity": null, "raman_active": true, "kinetic_energy": "Mn 60%, K 27%"}, {"frequency_cm-1": 102, "symmetry": "E (⊥ c)", "relative_intensity": 0, "raman_active": true, "kinetic_energy": "K 61%, O 18%, V 16%"}, {"frequency_cm-1": 107, "symmetry": "B2 (∥ c)", "relative_intensity": 2, "raman_active": true, "kinetic_energy": "K 58%, O 25%"}, {"frequency_cm-1": 110, "symmetry": "A2", "relative_intensity": null, "raman_active": false, "kinetic_energy": "O 43%, K 40%, V 18%"}, {"frequency_cm-1": 114, "symmetry": "A1", "relative_intensity": null, "raman_active": true, "kinetic_energy": "O 36%, V 32%, K 32%"}, {"frequency_cm-1": 115, "symmetry": "E (⊥ c)", "relative_intensity": 3, "raman_active": true, "kinetic_energy": "O 66%, Mn 22%"}, {"frequency_cm-1": 129, "symmetry": "A1", "relative_intensity": null, "raman_active": true, "kinetic_energy": "O 48%, V 27%, K 25%"}, {"frequency_cm-1": 139, "symmetry": "B2 (∥ c)", "relative_intensity": 0, "raman_active": true, "kinetic_energy": "Mn 36%, K 31%, O 19%"}, {"frequency_cm-1": 140, "symmetry": "E (⊥ c)", "relative_intensity": 0, "raman_active": true, "kinetic_energy": "O 66%, Mn 19%"}, {"frequency_cm-1": 161, "symmetry": "B2 (∥ c)", "relative_intensity": 0, "raman_active": true, "kinetic_energy": "O 56%, K 15%", "motion": "bends V₂O₇ groups"}, {"frequency_cm-1": 172, "symmetry": "E (⊥ c)", "relative_intensity": 3, "raman_active": true, "kinetic_energy": "K 79%, O 18%"}, {"frequency_cm-1": 176, "symmetry": "A1", "relative_intensity": null, "raman_active": true, "kinetic_energy": "K 68%, O 29%"}, {"frequency_cm-1": 186, "symmetry": "B2 (∥ c)", "relative_intensity": 3, "raman_active": true, "kinetic_energy": "K 66%"}, {"frequency_cm-1": 190, "symmetry": "A2", "relative_intensity": null, "raman_active": false, "kinetic_energy": "O 95%", "motion": "bends V₂O₇ groups"}, {"frequency_cm-1": 216, "symmetry": "E (⊥ c)", "relative_intensity": 1, "raman_active": true, "kinetic_energy": "Mn 45%, O 30%, V 24%"}, {"frequency_cm-1": 220, "symmetry": "B1", "relative_intensity": null, "raman_active": true, "kinetic_energy": "O 97%", "motion": "bends V₂O₇ groups"}, {"frequency_cm-1": 223, "symmetry": "A1", "relative_intensity": null, "raman_active": true, "kinetic_energy": "O 94%", "motion": "bends V₂O₇ groups"}, {"frequency_cm-1": 240, "symmetry": "E (⊥ c)", "relative_intensity": 1, "raman_active": true, "kinetic_energy": "O 78%, Mn 18%", "motion": "bends V₂O₇ groups"}, {"frequency_cm-1": 259, "symmetry": "B2 (∥ c)", "relative_intensity": 0, "raman_active": true, "kinetic_energy": "O 78%", "motion": "bends V₂O₇ groups"}, {"frequency_cm-1": 287, "symmetry": "E (⊥ c)", "relative_intensity": 6, "raman_active": true, "kinetic_energy": "O 76%, Mn 18%", "motion": "bends V₂O₇ groups"}, {"frequency_cm-1": 311, "symmetry": "A2", "relative_intensity": null, "raman_active": false, "kinetic_energy": "O 60%, V 40%", "motion": "bends V₂O₇ groups"}, {"frequency_cm-1": 313, "symmetry": "B1", "relative_intensity": null, "raman_active": true, "kinetic_energy": "O 58%, V 37%", "motion": "bends V₂O₇ groups"}, {"frequency_cm-1": 338, "symmetry": "E (⊥ c)", "relative_intensity": 6, "raman_active": true, "kinetic_energy": "O 74%, V 26%", "motion": "bends V₂O₇ groups"}, {"frequency_cm-1": 342, "symmetry": "A1", "relative_intensity": null, "raman_active": true, "kinetic_energy": "O 86%", "motion": "bends V₂O₇ groups"}, {"frequency_cm-1": 351, "symmetry": "B2 (∥ c)", "relative_intensity": 0, "raman_active": true, "kinetic_energy": "O 92%", "motion": "bends V₂O₇ groups"}, {"frequency_cm-1": 365, "symmetry": "E (⊥ c)", "relative_intensity": 0, "raman_active": true, "kinetic_energy": "O 85%", "motion": "bends V₂O₇ groups"}, {"frequency_cm-1": 378, "symmetry": "B1", "relative_intensity": null, "raman_active": true, "kinetic_energy": "O 88%", "motion": "bends V₂O₇ groups"}, {"frequency_cm-1": 382, "symmetry": "A2", "relative_intensity": null, "raman_active": false, "kinetic_energy": "O 97%", "motion": "bends V₂O₇ groups"}, {"frequency_cm-1": 413, "symmetry": "E (⊥ c)", "relative_intensity": 7, "raman_active": true, "kinetic_energy": "O 72%, Mn 22%", "motion": "stretches Mn–O"}, {"frequency_cm-1": 442, "symmetry": "B2 (∥ c)", "relative_intensity": 2, "raman_active": true, "kinetic_energy": "O 82%", "motion": "bends V₂O₇ groups"}, {"frequency_cm-1": 456, "symmetry": "A1", "relative_intensity": null, "raman_active": true, "kinetic_energy": "O 84%, V 16%", "motion": "bends V₂O₇ groups"}, {"frequency_cm-1": 460, "symmetry": "E (⊥ c)", "relative_intensity": 0, "raman_active": true, "kinetic_energy": "O 79%", "motion": "bends V₂O₇ groups"}, {"frequency_cm-1": 518, "symmetry": "A1", "relative_intensity": null, "raman_active": true, "kinetic_energy": "V 52%, O 48%", "motion": "stretches V–O symmetrically"}, {"frequency_cm-1": 527, "symmetry": "B2 (∥ c)", "relative_intensity": 0, "raman_active": true, "kinetic_energy": "V 54%, O 46%", "motion": "stretches V–O symmetrically"}, {"frequency_cm-1": 768, "symmetry": "E (⊥ c)", "relative_intensity": 100, "raman_active": true, "kinetic_energy": "O 75%, V 25%", "motion": "stretches V–O"}, {"frequency_cm-1": 812, "symmetry": "B1", "relative_intensity": null, "raman_active": true, "kinetic_energy": "O 67%, V 33%", "motion": "stretches V–O antisymmetrically"}, {"frequency_cm-1": 824, "symmetry": "E (⊥ c)", "relative_intensity": 63, "raman_active": true, "kinetic_energy": "O 65%, V 35%", "motion": "stretches V–O antisymmetrically"}, {"frequency_cm-1": 869, "symmetry": "A1", "relative_intensity": null, "raman_active": true, "kinetic_energy": "O 82%, V 18%", "motion": "stretches V–O"}, {"frequency_cm-1": 870, "symmetry": "B2 (∥ c)", "relative_intensity": 8, "raman_active": true, "kinetic_energy": "O 80%, V 20%", "motion": "stretches V–O"}, {"frequency_cm-1": 875, "symmetry": "E (⊥ c)", "relative_intensity": 3, "raman_active": true, "kinetic_energy": "O 85%", "motion": "stretches V–O antisymmetrically"}, {"frequency_cm-1": 909, "symmetry": "A2", "relative_intensity": null, "raman_active": false, "kinetic_energy": "O 70%, V 30%", "motion": "stretches V–O antisymmetrically"}, {"frequency_cm-1": 917, "symmetry": "E (⊥ c)", "relative_intensity": 1, "raman_active": true, "kinetic_energy": "O 81%, V 18%", "motion": "stretches V–O"}, {"frequency_cm-1": 927, "symmetry": "B2 (∥ c)", "relative_intensity": 31, "raman_active": true, "kinetic_energy": "O 75%, V 25%", "motion": "stretches V–O"}, {"frequency_cm-1": 928, "symmetry": "A1", "relative_intensity": null, "raman_active": true, "kinetic_energy": "O 75%, V 25%", "motion": "stretches V–O"}]}, "structure": {"cell": {"a": 8.607, "c": 5.527}, "sites": [["K", "4e", 0.1612, 0.6612, 0.4904], ["Mn", "2a", 0, 0, 0], ["V", "4e", 0.3597, 0.8597, 0.0566], ["O", "2c", 0, 0.5, 0.8401], ["O", "4e", 0.3549, 0.8549, 0.7582], ["O", "8f", 0.0877, 0.1852, 0.8215]], "relaxed_in": "r²SCAN+U (U = 1.7 eV on Mn and 1 eV on V)", "starting_structure": "a calculated one from the Materials Project"}, "ground_state": {"method": "r²SCAN+U", "program": "dft", "energy_above_hull_meV_per_atom": 0, "magnetic_order": "antiferromagnetic"}, "notes_on_the_results": {"notes": ["The Born charges, as means over directions and each element's atoms, are 1.21 for K, 2.26 for Mn, 3.43 for V and −1.65 for O. A line's dipole needn't follow from the mean Born charges, since their principal values run from 0.88 to 1.46 for K, from 1.01 to 2.89 for Mn and from −4.74 to −0.63 for O."]}, "run_times": {"this_property": ["r²SCAN+U finite-difference Γ-point phonons with their ground state (24 atoms, 54 k-points, spin-polarised): 28 s on one H100 GPU.", "r²SCAN+U single point with Berry-phase polarisation, 24 runs (24 atoms, 96 k-points, spin-polarised): 46 s to 5.5 min each on 4 vCPUs, summing to 58 min.", "HSE06 single point (24 atoms, 12 k-points, spin-polarised): 30 s on 16 vCPUs (AMD EPYC).", "HSE06 DFPT permittivity and Born charges with their ground state (24 atoms, 12 k-points, further k-points of its own for the field's response, spin-polarised): 4.1 min on 32 vCPUs (AMD EPYC).", "Together these used 6.2 vCPU-hours and 28 s of an H100."]}}